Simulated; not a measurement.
{"formula": "In3SbTe6", "space_group": "P2_1/m", "property": "orbital make-up of the electronic states", "method": {"name": "r²SCAN+rVV10, with Löwdin's projections of the states", "program": "our DFT code", "known_error": "In our tests on 61 crystals, our DFT code and VASP agreed within 0.05 eV on a centre and 1 point on a share nine times in ten, but another choice of orbitals often changes a share by 10 to 60% of itself, and typically moves a centre by 0.1 eV, or by 0.3 for an early metal's d and 0.7 for a metal's p."}, "notes": ["Our DFT code projects the states on free atoms' orbitals, made orthogonal by Löwdin's method, and our own script averages over energy, so counts and shares are approximate.", "A shell's centre is the mean energy of the middle 80% of its filled states, over all its element's atoms, and its marks are the means around their 10% and 90% points. Its count includes its share of the bonds, so a formally empty shell has one too.", "Energies are from the valence-band top, and states are counted down to −17 eV. A shell may have gaps between its marks, so its centre is a mean and needn't be a level. Weight in a distant band can pull a mark far out, and the centre too.", "The shares of the highest filled and the lowest empty state are means over any states that are degenerate with them. Those within 0.3 eV can differ, since a flatter band nearby can outweigh that state.", "The rest of the states lies in shells that aren't named, such as most elements' outer s, or in no orbital, as between the atoms.", "These states are calculated without spin–orbit coupling, which would split In 5p, Sb 5p and Te 5p.", "The remaining notes are on the crystal's structure and ground state.", "Without spin–orbit coupling, a narrow gap in r²SCAN+rVV10 of a compound of Sb, Te, Hg or Tl can be too wide as well as too narrow."], "caution": "The crystal's structure or ground state is in some doubt; see the notes after the results.", "values": {"filled_shells": {"In 5s": {"electrons_per_atom": 1.2, "centre_eV": -6.05, "lower_mark_eV": -10.9, "upper_mark_eV": -3.4}, "In 5p": {"electrons_per_atom": 1.7, "centre_eV": null, "lower_mark_eV": null, "upper_mark_eV": -1.6}, "Sb 5s": {"electrons_per_atom": 1.9, "centre_eV": -9.02, "lower_mark_eV": -12.6, "upper_mark_eV": -3.0}, "Sb 5p": {"electrons_per_atom": 2.8, "centre_eV": null, "lower_mark_eV": null, "upper_mark_eV": -1.2}, "Te 5s": {"electrons_per_atom": 1.8, "centre_eV": -11.12, "lower_mark_eV": -12.5, "upper_mark_eV": -6.8}, "Te 5p": {"electrons_per_atom": 4.3, "centre_eV": -2.68, "lower_mark_eV": -5.5, "upper_mark_eV": -0.9}}, "shares_within_0.3_eV_of_the_valence_band_top_percent": {"Te 5p": 79, "Sb 5p": 8, "In 5p": 5, "Te 5s": 3, "In 5s": 2, "Sb 5s": 1, "the rest": 2}, "shares_within_0.3_eV_of_the_conduction_band_bottom_percent": {"Te 5p": 47, "In 5s": 28, "Sb 5p": 10, "In 5p": 6, "Te 5s": 3, "Sb 5s": 1, "the rest": 4}, "shares_of_the_highest_filled_state_percent": {"Te 5p": 80, "Sb 5p": 9, "In 5p": 5, "Te 5s": 2, "In 5s": 1, "the rest": 3}, "shares_of_the_lowest_empty_state_percent": {"Te 5p": 41, "In 5s": 30, "Sb 5p": 11, "Te 5s": 7, "In 5p": 6, "Sb 5s": 2, "the rest": 3}}, "structure": {"cell": {"a": 12.422, "b": 4.244, "c": 13.795, "beta": 116.33}, "sites": [["In", "2e", 0.0481, 0.25, 0.3363], ["In", "2e", 0.2968, 0.25, 0.0621], ["In", "2e", 0.649, 0.25, 0.6885], ["Sb", "2e", 0.2598, 0.25, 0.7575], ["Te", "2e", 0.0604, 0.25, 0.8132], ["Te", "2e", 0.2974, 0.25, 0.4362], ["Te", "2e", 0.4969, 0.25, 0.2756], ["Te", "2e", 0.6335, 0.25, 0.0516], ["Te", "2e", 0.8449, 0.25, 0.897], ["Te", "2e", 0.8662, 0.25, 0.4078]], "relaxed_in": "r²SCAN+rVV10", "starting_structure": "a calculated one from the Alexandria database"}, "ground_state": {"method": "r²SCAN+rVV10", "program": "our DFT code", "energy_above_hull_meV_per_atom": 62, "magnetic_order": "none"}, "notes_on_the_results": {"notes": ["Part of In 5p lies far down, among the s bands, which pull its lower mark down to −11.7 eV, and can pull its centre too, which comes out at −5.04 eV, so neither is given as a value.", "Part of Sb 5p lies far down, among the s bands, which pull its lower mark down to −8.7 eV, and can pull its centre too, which comes out at −3.60 eV, so neither is given as a value.", "The remaining notes are on the crystal's structure and ground state.", "The ground state's band edges weren't searched for again with spin–orbit coupling, so its gap with that may be too wide."]}, "run_times": {"this_property": ["Our DFT code, r²SCAN+rVV10 single point with density of states (20 atoms, 63 k-points, 325-point k-mesh for the density of states): 81 s on 16 vCPUs (AMD EPYC)."]}}